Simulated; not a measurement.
{"formula": "W", "space_group": "Im-3m", "property": "the elastic constants, and the bulk, shear and Young's moduli", "method": {"name": "small strains, starting from the crystal as relaxed in PBEsol", "program": "our DFT code", "run_in": "PBEsol", "as_run": ["Our DFT code strained the relaxed crystal, in PBEsol."], "in_general": "The cell is strained slightly along each independent direction, its atoms are relaxed, and the elastic constants are read from the stresses, in the ground state's own method and magnetic order. The moduli are Hill's means for a dense polycrystal at 0 K. They say how a perfect crystal gives at first, and nothing of when it yields or breaks. Our DFT code, VASP or ABINIT gives the forces and stresses, and our own scripts fit the constants to them. Outside our DFT code they also relax the atoms, and they correct VASP's stress for its cutoff."}, "notes": ["Our DFT code strained the relaxed crystal, in PBEsol."], "values": {"bulk_modulus_in_GPa": 326, "shear_modulus_in_GPa": 159, "Young's_modulus_in_GPa": 410}, "structure": {"cell": {"a": 3.154}, "sites": [["W", "2a", 0, 0, 0]], "relaxed_in": "PBEsol", "starting_structure": "a measured one from the Crystallography Open Database"}, "notes_on_the_results": {"notes": ["Elastic constants in GPa (atoms relaxed under strains of about 2%): C₁₁ = 554, C₁₂ = 212, C₄₄ = 151.", "A polycrystal, by Hill's mean: bulk modulus 326 GPa, shear modulus 159 GPa, Young's modulus 410 GPa, Poisson's ratio 0.29."]}, "run_times": {"this_calculation": ["Our DFT code, PBEsol relaxation in a fixed cell for the elastic constants, 2 runs (1 atom, 30×30×30 k-mesh, 1 step): 6 to 11 s each on 4 vCPUs."]}}